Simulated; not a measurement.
{"formula": "LaSc3(BO3)4", "space_group": "R32", "property": "Seebeck coefficient against doping and temperature", "of": {"carriers": "electrons"}, "method": {"name": "Boltzmann equation at a constant relaxation time, on HSE06's bands with spin–orbit coupling", "program": "The DFT code and BoltzTraP2 26.3.1", "known_error": "In our only tests with gaps over 1 eV in r²SCAN, on three oxides and TiCoSb, whose gaps reach 2.2 eV, it fell short of all 14 measured coefficients, typically by a third. Our tests had bands that were fitted to HSE06's levels at fewer k-points."}, "notes": ["Each mass is that of one parabolic band with as many electrons and the same conductivity or Seebeck coefficient.", "The values without an axis are for grains of all orientations side by side.", "While one sign of carrier conducts, the coefficient depends on how the relaxation time changes with energy, and not on its length. The second set of values has scattering in proportion to the density of states, which in doped crystals missed measurements by more, nearly always falling short, and sometimes had the wrong sign.", "Doping only moves the Fermi level in the static crystal's bands, which is crude at 10²¹ per cm³. Phonon drag and polarons are left out, and whether the crystal can be so doped or so heated isn't calculated.", "The remaining notes are on the crystal's structure and ground state.", "The gap in r²SCAN is typically 20 to 30% too narrow, by our tests."], "caution": "Some of these results are doubtful; see the notes after them.", "structure": {"cell": {"a": 9.836, "c": 7.971}, "sites": [["La", "3a", 0, 0, 0], ["Sc", "9d", 0.4513, 0, 0], ["B", "3b", 0, 0, 0.5], ["B", "9e", 0.5508, 0, 0.5], ["O", "9e", 0.1403, 0, 0.5], ["O", "9e", 0.4106, 0, 0.5], ["O", "18f", 0.0208, 0.8075, 0.1824]], "relaxed_in": "r²SCAN", "starting_structure": "a calculated one from the Materials Project"}, "values": {"net_doping_per_cm3": [1e+18, 1e+19, 1e+20, 1e+21], "seebeck_coefficient_microvolt_per_K": {"300 K": [-773, -574, -377, -182], "600 K": [-821, -623, -424, -225], "900 K": [-847, -648, -450, -250]}, "seebeck_coefficient_with_scattering_by_density_of_states_microvolt_per_K": {"300 K": [-740, -542, -347, -166], "600 K": [-808, -610, -412, -214], "900 K": [-837, -639, -440, -241]}, "seebeck_coefficient_by_axis_microvolt_per_K": {"a": {"300 K": [-751, -553, -355, -168], "600 K": [-840, -641, -443, -250], "900 K": [-882, -683, -485, -288]}, "c": {"300 K": [-779, -581, -382, -185], "600 K": [-816, -618, -419, -218], "900 K": [-835, -637, -438, -237]}}, "conductivity_over_relaxation_time_1e18_per_ohm_m_s": {"300 K": [0.0047, 0.047, 0.46, 4.3], "600 K": [0.0036, 0.036, 0.36, 3.4], "900 K": [0.0028, 0.028, 0.28, 2.7]}, "conductivity_over_relaxation_time_by_axis_1e18_per_ohm_m_s": {"a": {"300 K": [0.0015, 0.015, 0.15, 1.3], "600 K": [0.0012, 0.012, 0.12, 1.1], "900 K": [0.001, 0.01, 0.1, 1.0]}, "c": {"300 K": [0.011, 0.11, 1.1, 10], "600 K": [0.0084, 0.084, 0.83, 7.9], "900 K": [0.0064, 0.064, 0.63, 6.0]}}, "fermi_level_above_the_conduction_band_bottom_eV": {"300 K": [-0.17, -0.11, -0.05, 0.02], "600 K": [-0.4, -0.28, -0.16, -0.03], "900 K": [-0.64, -0.46, -0.28, -0.09]}, "conductivity_mass_in_electron_masses": {"300 K": [6.0, 6.1, 6.1, 6.5], "600 K": [7.9, 7.9, 7.9, 8.3], "900 K": [10, 10, 10, 10]}, "seebeck_mass_in_electron_masses": {"300 K": [8.7, 8.7, 8.7, 8.2], "600 K": [6.3, 6.3, 6.3, 5.9], "900 K": [5.1, 5.1, 5.1, 4.9]}, "highest_power_factor_over_relaxation_time_1e10_W_per_m_K2_s": {"300 K": 14, "600 K": 17, "900 K": 17}, "doping_at_that_power_factor_per_cm3": {"300 K": 1e+21, "600 K": 1e+21, "900 K": 1e+21}, "seebeck_coefficient_at_that_power_factor_microvolt_per_K": {"300 K": -182, "600 K": -225, "900 K": -250}, "gap_of_these_bands_eV": 6.37}, "ground_state": {"method": "r²SCAN", "program": "dft", "energy_above_hull_meV_per_atom": 0, "magnetic_order": "none"}, "notes_on_the_results": {"notes": ["The electrons are so heavy that they may hop rather than move in bands, which the calculation assumes.", "HSE06's levels were calculated at every k-point. A rough fit to them, from r²SCAN's bands, served only to choose the first of those k-points.", "The bands have a gap of 6.37 eV, against a gap of 4.84 eV in r²SCAN with spin–orbit coupling. HSE06 places f bands only roughly, so these results would be unreliable if the narrow f bands of La lay near a band edge, which this calculation doesn't tell.", "Within 0.3 eV of their bottom, the conduction bands have minima at a point near k = (0, 1, 0.05) (2 valleys), at a point near k = (0, 0, 0.9) (2 valleys, 0.09 eV higher), at the zone-boundary point k = (0.5, 0, 0.5) (3 valleys, 0.28 eV higher), at a point near k = (0.55, 0.45, 0.2) (6 valleys, 0.28 eV higher) and further off at other points. Here k is in the reciprocal axes of the conventional cell. Valleys with a barrier of under 15 meV between them count as one. Where two bands cross, the interpolation can make the crossing look like a valley.", "The sums count the calculated bands' states within 1.2 eV of the band edges, with BoltzTraP2's limit on the Fermi function's argument (fd._FD_XMAX) set to 60. For the second set, our script finds the mean squared velocity at each energy in bins of 0.005 meV, on up to eight randomly shifted k-meshes.", "BoltzTraP2 interpolated the bands from 66 k-points that symmetry leaves distinct, and misses further points near the edges by about 2 meV. As a check, the sums were repeated with those further points in the interpolation, with other random shifts. That changes the given tables of Seebeck coefficients and conductivities by 2% or less, with a coefficient's size taken as at least 86 μV/K and at most 500.", "The highest power factor is sought among the dopings of 10¹⁷ to 10²¹ per cm³ that give the coefficient the carriers' own sign, and leave the Fermi level within 0.5 eV of the gap. At 300, 600 and 900 K it is still rising at one of those limits."]}, "run_times": {"this_property": ["r²SCAN+SOC single point with band energies, 5 runs (20 atoms, 54 k-points): from 16 s (bands at 6 k-points) to 49 s (bands at 74 k-points) on 16 vCPUs (AMD EPYC), summing to 2.8 min.", "Gaussian-process model of a hybrid's correction to the bands, 5 runs: 1 to 4 s each on 4 vCPUs (Intel Xeon), summing to 11 s.", "HSE06+SOC single point with band energies, 7 runs (20 atoms, 3×3×3 k-mesh, light settings): from 4.0 min (bands at 9 k-points) to 58 min (bands at 86 k-points) on 16 vCPUs, summing to 2.0 h.", "BoltzTraP2, band interpolation and Boltzmann transport, 2 runs (20 atoms, 44 bands): 1.9 min (66 irreducible k-points) and 2.0 min (106 irreducible k-points) on 4 vCPUs (Intel Xeon).", "BoltzTraP2, band interpolation and search for valleys (20 atoms, 44 bands, 66 irreducible k-points): 3 s on 4 vCPUs (Intel Xeon).", "Together these used 34 vCPU-hours."]}}